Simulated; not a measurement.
{"formula": "K2Li2SrF7", "space_group": "C2/m", "property": "effective masses", "method": {"name": "r²SCAN without spin–orbit coupling or phonons, as the bare bands' conductivity masses, averaged over each edge's carriers at 300 K", "program": "The DFT code and BoltzTraP2 26.3.1"}, "notes": ["A carrier's mass is the harmonic mean over directions.", "The distance to the next band is the least at one k-point, among the states within 0.1 eV of the edge.", "A density-of-states mass is that of one band with both spins which would hold as many carriers.", "The moments are held in their order, which a real crystal may have lost at 300 K. Another order, even of nearly the same energy, can halve or double a heavy mass.", "Values are capped at 50 mₑ. A heavier mass is only rough, and the interpolation's noise can make it far too light.", "Coordinates of k are in the reciprocal axes of the conventional cell.", "The remaining notes are on the crystal's structure and ground state.", "Where the moments lie on non-metals, the gap in r²SCAN can be far narrower than a hybrid functional's.", "r²SCAN can choose the wrong magnetic order, or give one to a crystal that really has none."], "caution": "Some of these results are doubtful; see the notes after them.", "structure": {"cell": {"a": 20.834, "b": 3.985, "c": 3.818, "beta": 97.49}, "sites": [["K", "4i", 0.1822, 0, 0.1928], ["Li", "4i", 0.3998, 0, 0.3833], ["Sr", "2a", 0, 0, 0], ["F", "2d", 0, 0.5, 0.5], ["F", "4i", 0.0851, 0, 0.6039], ["F", "4i", 0.3095, 0, 0.2893], ["F", "4i", 0.4209, 0, 0.8885]], "relaxed_in": "r²SCAN", "starting_structure": "a calculated one from the Alexandria database"}, "values": {"electron_mass_mₑ": 29, "electron_masses_by_direction_mₑ": {"at 19° from c": 20, "along b": 25, "at 19° from the normal to the bc plane": "over 50"}, "electron_density_of_states_mass_mₑ": 10, "effective_density_of_conduction_states_at_300_K_per_cm3": 8.2e+20, "conduction_bottom_at": "zone-boundary point k = (0.5, 0.5, 0)", "distance_to_the_next_conduction_band_of_its_spin_eV": "over 5", "distance_to_the_conduction_bottom_of_the_other_spin_eV": "over 5", "hole_mass_mₑ": 7.8, "hole_masses_by_direction_mₑ": {"at 21° from c": 5.9, "along b": 6.7, "at 18° from [101]": 15}, "hole_density_of_states_mass_mₑ": 13, "effective_density_of_valence_states_at_300_K_per_cm3": 1.1e+21, "valence_top_at": "Γ", "distance_to_the_next_valence_band_of_its_spin_eV": 0.0, "distance_to_the_valence_top_of_the_other_spin_eV": 0.1}, "ground_state": {"method": "r²SCAN", "program": "dft", "energy_above_hull_meV_per_atom": 39, "magnetic_order": "ferromagnetic", "kind_of_order_is_decided_in_this_method": false}, "notes_on_the_results": {"notes": ["Electrons, whose edge lies at the zone-boundary point k = (0.5, 0.5, 0): 19.7 mₑ at 19° from c, 24.6 along b and 83 at 19° from the normal to the bc plane, with a harmonic mean of 29.0. Their density-of-states mass, that of one band with both spins which would hold as many carriers as all their valleys do, is 10.2 mₑ. At the edge's own wavevector, the next band of its spin lies 9.88 eV higher. Among the states within 0.1 eV of the edge, that vertical distance falls to about 7.79 eV. The other spin's edge lies about 7.86 eV higher.", "HSE06 puts the conduction bottom at zone-boundary point k = (1, 0, 0), so the electrons' masses may differ from these.", "HSE06 puts the valence top at zone-boundary point k = (1, 0, 0), so the holes' masses may differ from these.", "The gap of these bands, 0.16 eV, is well under HSE06's, 0.60, so their edges may be other states than the real ones, or have other shapes.", "The remaining notes are on the crystal's structure and ground state.", "The crystal's relaxation began in space group I4/mmm with 12 atoms in the primitive cell, and didn't keep that symmetry.", "The magnetic order is undecided, since the lowest states are too close to rank with confidence.", "The gap depends on the order: in r²SCAN and on the same k-points, another state, with opposed spins and no net moment, has a gap that is 0.07 eV wider."], "on_the_method": {"known_error": "We have no test on magnets or on bands as narrow as its electrons' and holes', whose masses depend strongly on the functional, and whose real carriers often hop as small polarons."}}, "run_times": {"this_property": ["r²SCAN single point with band energies, 6 runs (12 atoms, 240 k-points, spin-polarised): from 13 s (bands at 320 k-points) to 44 s (bands at 306 k-points) on 16 vCPUs, summing to 2.2 min.", "BoltzTraP2, band interpolation and Boltzmann transport (12 atoms, 17 bands, 504 irreducible k-points): 15 s on 4 vCPUs (Intel Xeon).", "Together these used 36 vCPU-minutes."]}}